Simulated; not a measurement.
{"formula": "AuHf3N2", "space_group": "P6_3/mmc", "property": "plasma frequency and Fermi velocity", "method": {"name": "r²SCAN", "program": "The DFT code and BoltzTraP2 26.3.1", "known_error": "In our tests on 28 metals, its plasma frequencies missed the measured ones by 13% in the median and were mostly too high, most of all in the magnets Fe and FeSn, at 1.7 and 2.6 times the measured."}, "notes": ["BoltzTraP2 interpolated the bands from 4592 irreducible k-points. The sums over the Fermi surface are at 300 K, without spin–orbit coupling. The plasma frequency is Drude's, unscreened. All electrons are taken to have one mean free path λ, which isn't calculated. Correlations that make electrons heavier are left out."], "structure": {"cell": {"a": 3.25, "c": 18.929}, "sites": [["Au", "2b", 0, 0, 0.25], ["Hf", "2a", 0, 0, 0], ["Hf", "4f", "1/3", "2/3", 0.1341], ["N", "4f", "1/3", "2/3", 0.569]], "relaxed_in": "r²SCAN", "starting_structure": "a calculated one from the Open Quantum Materials Database"}, "values": {"plasma_frequency_eV": 4.13, "rms_fermi_velocity_1e5_m_per_s": 4.13, "resistivity_times_mean_free_path_1e-16_ohm_m2": 13.1, "lowest_plasma_frequency_eV": 3.83, "highest_plasma_frequency_eV": 4.28, "resistivity_times_mean_free_path_along_best_axis_1e-16_ohm_m2": 12.3, "resistivity_times_mean_free_path_along_worst_axis_1e-16_ohm_m2": 14.9}, "ground_state": {"method": "r²SCAN", "program": "dft", "energy_above_hull_meV_per_atom": 99, "magnetic_order": "none"}, "notes_on_the_results": {"notes": ["The plasma frequency is 4.28 eV in the ab plane and 3.83 along c, with a root mean square of 4.13. On their own k-mesh, these sums have 0.55 states per eV and atom at the Fermi level.", "The resistivity times λ is 12.3 × 10⁻¹⁶ Ω m² in the ab plane and 14.9 along c, with a harmonic mean of 13.1."]}, "run_times": {"this_property": ["r²SCAN single point with band energies (12 atoms, 432 k-points, bands at 48 k-points): 34 s on 4 vCPUs (Intel Xeon).", "r²SCAN single point with band energies, 12 runs (12 atoms, 432 k-points): from 14 s (bands at 132 k-points) to 91 s (bands at 1,531 k-points) on 16 vCPUs (Intel Xeon), summing to 9.2 min.", "BoltzTraP2, band interpolation and Boltzmann transport, 5 runs (12 atoms, 6 bands): from 3 s (48 irreducible k-points) to 23 s (1,740 irreducible k-points) on 4 vCPUs (AMD EPYC), summing to 40 s.", "BoltzTraP2, band interpolation and Boltzmann transport (12 atoms, 6 bands, 4,592 irreducible k-points): 2.7 min on 32 vCPUs (AMD EPYC).", "Together these used 3.9 vCPU-hours."]}}